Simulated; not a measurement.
{"formula": "ZnSb", "space_group": "P-1", "property": "orbital make-up of the electronic states", "method": {"name": "r²SCAN+rVV10, with Löwdin's projections of the states", "program": "our DFT code", "known_error": "In our tests on 61 crystals, our DFT code and VASP agreed within 0.05 eV on a centre and 1 point on a share nine times in ten, but another choice of orbitals often changes a share by 10 to 60% of itself, and typically moves a centre by 0.1 eV, or by 0.3 for an early metal's d and 0.7 for a metal's p."}, "notes": ["Our DFT code projects the states on free atoms' orbitals, made orthogonal by Löwdin's method, and our own script averages over energy, so counts and shares are approximate.", "A shell's centre is the mean energy of the middle 80% of its filled states, over all its element's atoms, and its marks are the means around their 10% and 90% points. Its count includes its share of the bonds, so a formally empty shell has one too.", "In our tests against measurement (in arXiv:1505.05245 and arXiv:2007.11150), r²SCAN put the d states of Zn and Cd 1.6 to 3.2 eV too high.", "Energies are from the Fermi level, and states are counted down to −17 eV. A shell may have gaps between its marks, so its centre is a mean and needn't be a level. Weight in a distant band can pull a mark far out, and the centre too.", "Densities of states are of both spins, and are converged to about 5%, except beside narrow peaks and in dips. Those at the Fermi level are averaged over about 0.1 eV, so beside a steep edge they take in its tail.", "The rest of the states lies in shells that aren't named, such as most elements' outer s, or in no orbital, as between the atoms. Most metals' empty p shells aren't projected on, so their neighbours' counts and shares take in part of that weight.", "These states are calculated without spin–orbit coupling, which would split Sb 5p."], "caution": "The crystal's structure or ground state is in some doubt; see the notes after the results.", "structure": {"cell": {"a": 4.459, "b": 4.479, "c": 6.318, "alpha": 107.92, "beta": 91.11, "gamma": 119.16}, "sites": [["Zn", "2i", 0.2132, 0.0679, 0.1856], ["Sb", "2i", 0.1009, 0.5434, 0.7299]], "relaxed_in": "r²SCAN+rVV10", "starting_structure": "a calculated one from the Alexandria database"}, "values": {"filled_shells": {"Zn 3d": {"electrons_per_atom": 10.0, "centre_eV": -7.7, "lower_mark_eV": -7.9, "upper_mark_eV": -7.4}, "Sb 5s": {"electrons_per_atom": 1.8, "centre_eV": -9.68, "lower_mark_eV": -11.4, "upper_mark_eV": -4.8}, "Sb 5p": {"electrons_per_atom": 4.0, "centre_eV": -3.05, "lower_mark_eV": -6.6, "upper_mark_eV": -1.1}}, "states_at_the_fermi_level_per_eV_per_atom": 0.071, "mean_states_per_eV_per_atom_in_ranges_from_the_fermi_level": {"−1.5 to 0 eV": 0.28, "−0.3 to 0 eV": 0.057, "0 to 0.3 eV": 0.081, "0 to 1.5 eV": 0.23}, "shares_at_the_fermi_level_percent": {"Sb 5p": 74, "Sb 5s": 9, "Zn 3d": 2, "the rest": 16}, "states_at_the_fermi_level_per_eV_per_atom_of_its_element": {"Zn 3d": 0.002, "Sb 5s": 0.013, "Sb 5p": 0.11}}, "ground_state": {"method": "r²SCAN+rVV10", "program": "our DFT code", "energy_above_hull_meV_per_atom": 27, "magnetic_order": "none"}, "notes_on_the_results": {"notes": ["Within 1.5 eV of the Fermi level the density of states, per eV and atom and averaged over about 0.1 eV, is highest (0.61) at the lower end of that range. Within 1.5 eV of the Fermi level it is lowest (0.052) at −0.10 eV.", "The remaining notes are on the crystal's structure and ground state.", "The crystal lies 27 meV per atom above another structure of this formula, a measured one (COD 9008882) in space group Pbca."]}, "run_times": {"this_property": ["Our DFT code, r²SCAN+rVV10 single point with density of states (4 atoms, 540 k-points, 3,366-point k-mesh for the density of states): 41 s on 16 vCPUs (Intel Xeon)."]}}